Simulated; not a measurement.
{"material": "Re(0001) on RhSi(001) (FeSi structure)", "family": "metal films on silicides and a germanide", "design": {"metal": "Re(0001)", "substrate": "RhSi(001)"}, "interface": "Re(0001) on RhSi(001) (FeSi structure)", "metal_structure": "hcp", "model": "A clean film on a clean face, at 0 K. It is strained to a common cell with at least six of its atoms to a layer, and never to a smaller one or a multiple of that, even where the two lattices match, so it usually meets the face at many different sites. The work of adhesion is the work to part them, or twice the metal's surface energy if that is less. The contact angle follows from it by the Young–Dupré equation.", "method": "r²SCAN+rVV10 with PAW at 450 eV, in the DFT code. The learned potential PET-MAD searched for the face's reconstruction and the film's placing, and DFT relaxed the lowest that it found, with the ceramic's lower half held and the film's outer layers rigid. There is no dipole correction. Each material's crystal and surface energy, and an insulator's band edges, were calculated once beforehand, and aren't among this design's timed runs.", "check_against_measurements": {"summary": "No measurement of wetting was found for these crystals, so the values are unchecked. On insulating oxides and halides, the same method's changes were 0.73 J/m² off, against 0.84 for predicting none.", "properties": {}}, "work_of_adhesion_J_per_m2": 4.15, "work_to_part_J_per_m2": 4.15, "work_to_part_before_sides_relax_J_per_m2": 4.83, "work_to_part_by_PET_MAD_J_per_m2": 3.85, "given_back_as_sides_relax_J_per_m2": {"film": 0.14, "ceramic": 0.55}, "contact_angle_degrees": 73, "metal_surface_energy_J_per_m2": 3.21, "ceramic_surface_energy_mean_of_both_faces_J_per_m2": 1.84, "first_layer_above_highest_ceramic_atom_angstrom": 1.99, "first_layer_to_nearest_ceramic_atom": {"Re–Rh": {"least_angstrom": 2.81, "mean_angstrom": 2.92, "film_atoms": 10, "film_atoms_near_the_least": 10, "near_means_within_angstrom": 0.35}, "Re–Si": {"least_angstrom": 2.42, "mean_angstrom": 2.5, "film_atoms": 10, "film_atoms_near_the_least": 10, "near_means_within_angstrom": 0.35}}, "in_the_top_angstrom_of_a_cell_of_the_bare_face": "2 Rh and 2 Si", "area_angstrom2": 65.5, "film_principal_strains": [0.0185, -0.0199], "angle_as_laid_between_film_shortest_in_plane_bond_and_face_shortest_repeat_degrees": 0.0, "k_mesh": [5, 2, 1], "crystals": ["RhSi is indexed in P213, with a = 4.672 Å, as DFT relaxed it. It started from the Materials Project's entry mp-1483, which PET-MAD relaxed first."], "structure_relaxed_by_PET_MAD": {"cell_angstrom": [[4.672, 0.0, 0.0], [0.0, 14.017, 0.0], [0.0, 0.0, 27.53]], "elements": ["Rh", "Rh", "Rh", "Si", "Si", "Si", "Si", "Si", "Si", "Rh", "Rh", "Rh", "Rh", "Rh", "Rh", "Si", "Si", "Si", "Si", "Si", "Si", "Rh", "Rh", "Rh", "Rh", "Rh", "Rh", "Si", "Si", "Si", "Si", "Si", "Si", "Rh", "Rh", "Rh", "Rh", "Rh", "Rh", "Si", "Si", "Si", "Si", "Si", "Si", "Rh", "Rh", "Rh", "Re", "Re", "Re", "Re", "Re", "Re", "Re", "Re", "Re", "Re", "Re", "Re", "Re", "Re", "Re", "Re", "Re", "Re", "Re", "Re", "Re", "Re", "Re", "Re", "Re", "Re", "Re", "Re", "Re", "Re", "Re", "Re", "Re", "Re", "Re", "Re", "Re", "Re", "Re", "Re"], "positions_angstrom": [[0.8, 0.719, 5.5], [0.8, 5.392, 5.5], [0.8, 10.064, 5.5], [1.581, 2.99, 5.532], [1.581, 7.663, 5.532], [1.581, 12.335, 5.532], [3.127, 0.755, 6.176], [3.127, 5.428, 6.176], [3.127, 10.1, 6.176], [3.933, 3.064, 6.316], [3.933, 7.736, 6.316], [3.933, 12.408, 6.316], [1.633, 3.95, 7.76], [1.633, 8.623, 7.76], [1.633, 13.295, 7.76], [0.742, 1.603, 7.733], [0.742, 6.275, 7.733], [0.742, 10.948, 7.733], [3.935, 3.935, 8.598], [3.935, 8.608, 8.598], [3.935, 13.28, 8.598], [3.05, 1.622, 8.622], [3.05, 6.295, 8.622], [3.05, 10.967, 8.622], [0.722, 0.694, 10.036], [0.761, 5.388, 10.048], [0.705, 10.048, 10.043], [1.646, 3.049, 10.178], [1.571, 7.738, 10.212], [1.574, 12.396, 10.193], [3.029, 0.663, 10.817], [3.081, 5.322, 10.821], [2.974, 9.996, 10.812], [4.01, 3.025, 10.944], [3.909, 7.736, 10.991], [3.924, 12.377, 10.994], [1.937, 3.887, 12.605], [1.669, 8.513, 12.732], [1.666, 13.276, 12.59], [1.724, 1.594, 13.323], [1.93, 6.204, 13.308], [1.594, 11.004, 13.357], [4.339, 3.29, 13.295], [4.068, 7.922, 13.351], [3.98, 12.617, 13.383], [4.02, 1.001, 12.953], [4.29, 5.621, 12.87], [3.918, 10.277, 12.925], [5.338, 9.814, 15.352], [7.628, 8.506, 15.415], [5.417, 12.649, 15.416], [7.726, 11.234, 15.43], [5.265, 15.419, 15.502], [7.645, 14.014, 15.302], [5.408, 18.301, 15.294], [7.633, 16.797, 15.267], [5.364, 21.065, 15.287], [7.785, 19.636, 15.435], [6.092, 11.218, 17.524], [8.438, 9.842, 17.557], [6.091, 14.041, 17.558], [8.427, 12.665, 17.528], [6.096, 16.866, 17.53], [8.4, 15.441, 17.587], [6.086, 19.657, 17.529], [8.428, 18.212, 17.498], [6.095, 8.425, 17.594], [8.432, 21.06, 17.507], [5.322, 9.839, 19.805], [7.658, 8.437, 19.805], [5.322, 12.643, 19.805], [7.658, 11.241, 19.805], [5.322, 15.446, 19.805], [7.658, 14.044, 19.805], [5.322, 18.25, 19.805], [7.658, 16.848, 19.805], [5.322, 21.053, 19.805], [7.658, 19.651, 19.805], [6.1, 11.241, 22.03], [8.437, 9.839, 22.03], [6.1, 14.044, 22.03], [8.437, 12.642, 22.03], [6.1, 16.848, 22.03], [8.437, 15.446, 22.03], [6.1, 19.651, 22.03], [8.437, 18.25, 22.03], [6.1, 8.437, 22.03], [8.437, 21.053, 22.03]]}, "structure_relaxed_by_DFT": {"cell_angstrom": [[4.672, 0.0, 0.0], [0.0, 14.017, 0.0], [0.0, 0.0, 27.53]], "elements": ["Rh", "Rh", "Rh", "Si", "Si", "Si", "Si", "Si", "Si", "Rh", "Rh", "Rh", "Rh", "Rh", "Rh", "Si", "Si", "Si", "Si", "Si", "Si", "Rh", "Rh", "Rh", "Rh", "Rh", "Rh", "Si", "Si", "Si", "Si", "Si", "Si", "Rh", "Rh", "Rh", "Rh", "Rh", "Rh", "Si", "Si", "Si", "Si", "Si", "Si", "Rh", "Rh", "Rh", "Re", "Re", "Re", "Re", "Re", "Re", "Re", "Re", "Re", "Re", "Re", "Re", "Re", "Re", "Re", "Re", "Re", "Re", "Re", "Re", "Re", "Re", "Re", "Re", "Re", "Re", "Re", "Re", "Re", "Re", "Re", "Re", "Re", "Re", "Re", "Re", "Re", "Re", "Re", "Re"], "positions_angstrom": [[0.8, 0.719, 5.5], [0.8, 5.392, 5.5], [0.8, 10.064, 5.5], [1.581, 2.99, 5.532], [1.581, 7.663, 5.532], [1.581, 12.335, 5.532], [3.127, 0.755, 6.176], [3.127, 5.428, 6.176], [3.127, 10.1, 6.176], [3.933, 3.064, 6.316], [3.933, 7.736, 6.316], [3.933, 12.408, 6.316], [1.633, 3.95, 7.76], [1.633, 8.623, 7.76], [1.633, 13.295, 7.76], [0.742, 1.603, 7.733], [0.742, 6.275, 7.733], [0.742, 10.948, 7.733], [3.935, 3.935, 8.598], [3.935, 8.608, 8.598], [3.935, 13.28, 8.598], [3.05, 1.622, 8.622], [3.05, 6.295, 8.622], [3.05, 10.967, 8.622], [0.713, 0.706, 10.029], [0.75, 5.383, 10.045], [0.687, 10.068, 10.035], [1.641, 3.074, 10.191], [1.547, 7.742, 10.193], [1.557, 12.407, 10.173], [3.017, 0.654, 10.794], [3.072, 5.314, 10.827], [2.955, 9.984, 10.791], [4.006, 3.027, 10.922], [3.903, 7.719, 10.958], [3.916, 12.373, 10.975], [1.991, 3.878, 12.631], [1.655, 8.507, 12.629], [1.664, 13.241, 12.53], [1.757, 1.546, 13.302], [1.971, 6.23, 13.267], [1.557, 10.97, 13.319], [4.377, 3.246, 13.277], [4.08, 7.92, 13.314], [3.955, 12.598, 13.354], [4.026, 0.946, 12.888], [4.338, 5.596, 12.863], [3.897, 10.242, 12.886], [5.314, 9.773, 15.335], [7.608, 8.458, 15.373], [5.397, 12.627, 15.385], [7.709, 11.182, 15.409], [5.254, 15.374, 15.445], [7.638, 14.0, 15.301], [5.375, 18.288, 15.28], [7.615, 16.797, 15.256], [5.328, 21.01, 15.281], [7.744, 19.582, 15.407], [6.082, 11.186, 17.481], [8.429, 9.806, 17.494], [6.084, 14.014, 17.502], [8.424, 12.622, 17.47], [6.084, 16.818, 17.461], [8.4, 15.414, 17.497], [6.076, 19.624, 17.478], [8.425, 18.182, 17.459], [6.088, 8.398, 17.503], [8.426, 21.03, 17.457], [5.351, 9.806, 19.768], [7.687, 8.404, 19.768], [5.351, 12.609, 19.768], [7.687, 11.208, 19.768], [5.351, 15.413, 19.768], [7.687, 14.011, 19.768], [5.351, 18.216, 19.768], [7.687, 16.814, 19.768], [5.351, 21.02, 19.768], [7.687, 19.618, 19.768], [6.13, 11.208, 21.992], [8.466, 9.806, 21.992], [6.13, 14.011, 21.992], [8.466, 12.609, 21.992], [6.13, 16.814, 21.992], [8.466, 15.413, 21.992], [6.13, 19.618, 21.992], [8.466, 18.216, 21.992], [6.13, 8.404, 21.992], [8.466, 21.02, 21.992]]}, "notes_on_the_results": {"warnings": ["Relaxed from where they part, the two sides would give 4.50 J/m². The work to part is less, since a side lies lower when it's relaxed as it was first made.", "The ceramic itself would cleave for less than the work of adhesion, at 3.67 J/m²."]}, "run_times": ["search of a film's placings with PET-MAD (88 atoms): 83 s on 16 vCPUs (AMD EPYC).", "r²SCAN+rVV10 relaxation of a slab, 5 runs (40 to 88 atoms): 55 to 244 s each on 16 vCPUs (AMD EPYC, Intel Xeon)."]}